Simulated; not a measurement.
{"formula": "Cu3Zn(OH)6Cl2", "space_group": "R-3m", "property": "altermagnetism and spin splitting", "method": {"name": "r²SCAN+U (U = 3 eV on Cu)", "program": "dft", "known_error": "Its classing of a given order agreed with a second analysis for all 137 antiferromagnets in our tests, so it is as sure as the calculated order and structure."}, "notes": ["These values belong to the calculated collinear order, which may well not be the real one, and another order would have others.", "The remaining notes are on the crystal's structure and ground state.", "A non-collinear magnetic order, of which none was calculated, may be lower.", "In our tests on ten oxides and oxychlorides of divalent Cu, the gap in r²SCAN with a U missed measured ones by 0.4 eV on average, and was from 1.0 too narrow to 0.4 too wide.", "r²SCAN+U can choose the wrong magnetic order, or give one to a crystal that really has none."], "caution": "The crystal's structure or ground state is in some doubt; see the notes after the results.", "values": {"is_altermagnet": false, "largest_spin_moment_within_a_sphere_μB": 0.73}, "structure": {"cell": {"a": 6.851, "c": 13.978}, "sites": [["Cu", "9d", 0.5, 0, 0.5], ["Zn", "3a", 0, 0, 0], ["O", "18h", 0.1272, 0.8728, 0.1058], ["H", "18h", 0.1313, 0.8687, 0.5897], ["Cl", "6c", 0, 0, 0.3079]], "relaxed_in": "r²SCAN+U (U = 3 eV on Cu)", "starting_structure": "a measured one from the Crystallography Open Database"}, "ground_state": {"method": "r²SCAN+U", "program": "dft", "energy_above_hull_meV_per_atom": 0, "magnetic_order": "antiferromagnetic", "kind_of_order_is_decided_in_this_method": false}, "notes_on_the_results": {"notes": ["In the calculated order, spins are opposed in 2/3 of the Cu–Cu pairs at 3.43 Å. The real crystal's pattern can be another.", "It isn't an altermagnet, since a translation takes one spin's atoms to the other's, which makes the two spins' bands the same at every k-point. None of the orders that were searched is one.", "The remaining notes are on the crystal's structure and ground state.", "The magnetic order is undecided, since the lowest states are too close to rank with confidence.", "The gap depends on the order: in r²SCAN+U and on the same k-points, another state, with a net moment of 1.0 μB per formula unit, has a gap that is 0.26 eV narrower.", "In its magnetic order, a distortion shifts atoms by up to 0.02 Å, which is averaged out in the structure that is given."]}}